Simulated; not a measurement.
{"formula": "InGa2", "space_group": "I4/mmm", "property": "relaxed structure and formation energy", "method": {"name": "r²SCAN", "program": "dft", "known_error": "On alloys and other crystals with few anions or none in our tests, it missed measured formation enthalpies by 0.05 eV per atom and volumes by 1.5% on average. Its competing phases and elements may have used any of our builds. Put on one zero, their energies agreed within 0.13 meV per atom in nine of ten, but about one magnetic run in fifty ended in another state."}, "notes": ["A learned potential took the relaxation's first steps, and DFT finished it. No distortion of lower symmetry was looked for, except any that an order of spins or orbitals brings, so the crystal may be unstable against one.", "The hull is built from a list of measured and predicted phases of these elements, in the same method. Most of those were relaxed by a learned potential and then loosely by DFT, which in a few left the potential's cell as it was.", "The states at the Fermi level are averaged over about 0.1 eV.", "The formation energy is relative to tetragonal In and α-Ga."], "caution": "Some of these results are doubtful; see the notes after them.", "values": {"formation_energy_eV_per_atom": 0.12, "energy_above_hull_meV_per_atom": 120, "cohesive_energy_eV_per_atom": 2.57, "band_gap_eV": 0.0, "states_at_fermi_level_per_eV_per_atom": 0.38, "unenhanced_sommerfeld_coefficient_mJ_per_K2_per_mol_of_atoms": 0.91, "density_g_per_cm3": 6.78, "volume_Å3_per_atom": 20.75, "magnetic_order": "none", "dimensions_of_bonding": 3, "is_polar": false, "nearest_neighbours_Å": {"Ga–Ga": 2.85, "In–In": 3.16}, "neighbours": {"In": "4 In at 3.16 Å and 8 Ga at 3.16 Å [cuboctahedron]", "Ga": "8 Ga (4 at 2.85 and 4 at 3.16 Å) and 4 In at 3.16 Å [cuboctahedron]"}, "lowest_mixture_of_other_formulas": [{"formula": "Ga", "share_of_atoms": 0.667}, {"formula": "In", "share_of_atoms": 0.333}], "energy_above_that_mixture_meV_per_atom": 120}, "structure": {"cell": {"a": 3.157, "c": 12.491}, "sites": [["In", "2a", 0, 0, 0], ["Ga", "4e", 0, 0, 0.321]], "relaxed_in": "r²SCAN", "before_relaxation": {"source": "a calculated one from the Alexandria database", "space_group": "I4/mmm", "cell": {"a": 3.273, "c": 12.074}, "sites": [["In", "2a", 0, 0, 0], ["Ga", "4e", 0, 0, 0.3211]]}}, "notes_on_the_results": {"notes": ["In a separate calculation of its elastic constants at 0 K, a strain lowered the structure's energy, so it came out mechanically unstable. These values are for it undistorted.", "Another structure of this formula, one from Alexandria in space group C2/m, lies 58 meV per atom below the crystal. That structure has a formation energy of 0.062 eV per atom and 21.0 Å³ per atom, and is listed with 6 atoms in its primitive cell. On its own mesh of k-points, that structure's gap is zero in r²SCAN.", "No moments survive from a start with parallel spins."]}, "run_times": {"relaxation_and_ground_state": ["The learned potential PET-MAD, first guess at the structure, which DFT may not use (3 atoms): 12 s on 4 vCPUs (AMD EPYC).", "r²SCAN single point, 3 runs (3 atoms): from 5 s (512 k-points, light settings) to 9 s (147 k-points, spin-polarised) on 4 vCPUs (Intel Xeon), summing to 21 s.", "r²SCAN relaxation (3 atoms, 576 k-points, 6 steps): 11 s on 4 vCPUs (Intel Xeon).", "r²SCAN relaxation (3 atoms, 3,456 k-points, 9 steps): 17 s on 16 vCPUs (Intel Xeon).", "r²SCAN single point with band energies (3 atoms, 800 k-points, bands at 283 k-points): 7 s on 4 vCPUs (Intel Xeon).", "Together these used 7.9 vCPU-minutes."]}}